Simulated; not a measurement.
{"formula": "TiPd2Ag", "space_group": "P4/mmm", "property": "plasma frequency and Fermi velocity", "method": {"name": "r²SCAN", "program": "The DFT code and BoltzTraP2 26.3.1", "known_error": "In our tests on 28 metals, its plasma frequencies missed the measured ones by 13% in the median and were mostly too high, most of all in the magnets Fe and FeSn, at 1.7 and 2.6 times the measured."}, "notes": ["BoltzTraP2 interpolated the bands from 292 irreducible k-points. The sums over the Fermi surface are at 300 K, without spin–orbit coupling. The plasma frequency is Drude's, unscreened. All electrons are taken to have one mean free path λ, which isn't calculated. Correlations that make electrons heavier are left out."], "structure": {"cell": {"a": 3.291, "c": 5.793}, "sites": [["Ti", "1a", 0, 0, 0], ["Pd", "2h", 0.5, 0.5, 0.2373], ["Ag", "1b", 0, 0, 0.5]], "relaxed_in": "r²SCAN", "starting_structure": "a calculated one from the Alexandria database"}, "values": {"plasma_frequency_eV": 4.01, "rms_fermi_velocity_1e5_m_per_s": 4.18, "resistivity_times_mean_free_path_1e-16_ohm_m2": 13.7, "lowest_plasma_frequency_eV": 3.94, "highest_plasma_frequency_eV": 4.14, "resistivity_times_mean_free_path_along_best_axis_1e-16_ohm_m2": 13.0, "resistivity_times_mean_free_path_along_worst_axis_1e-16_ohm_m2": 15.4}, "ground_state": {"method": "r²SCAN", "program": "dft", "energy_above_hull_meV_per_atom": 61, "magnetic_order": "none"}, "notes_on_the_results": {"notes": ["The plasma frequency is 3.94 eV in the ab plane and 4.14 along c, with a root mean square of 4.01. On their own k-mesh, these sums have 0.55 states per eV and atom at the Fermi level.", "The resistivity times λ is 13.0 × 10⁻¹⁶ Ω m² in the ab plane and 15.4 along c, with a harmonic mean of 13.7."]}, "run_times": {"this_property": ["r²SCAN single point with band energies, 3 runs (4 atoms, 720 k-points): from 5 s (bands at 126 k-points) to 14 s (bands at 320 k-points) on 4 vCPUs (AMD EPYC), summing to 25 s.", "BoltzTraP2, band interpolation and Boltzmann transport, 2 runs (4 atoms, 4 bands): 4 s (126 irreducible k-points) and 4 s (292 irreducible k-points) on 4 vCPUs (AMD EPYC).", "Together these used 2.2 vCPU-minutes."]}}